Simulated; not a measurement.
{"formula": "Cs2MgH4", "space_group": "I4/mmm", "property": "electric field gradients and quadrupole couplings", "method": {"name": "r²SCAN", "program": "dft", "known_error": "In our tests on 74 crystals, 83 quadrupole couplings of various elements lay typically 10% from the measured ones, and within 25% four times in five, though small ones can be far off."}, "notes": ["The gradients are for atoms at rest. Vzz is the tensor's principal value of largest size. A coupling is the size of eQVzz/h, for the isotope's tabulated quadrupole moment Q (Stone, IAEA, INDC(NDS)-0833, 2021). A site's number counts its element's sites in the structure's order.", "Our tests had no ²H.", "The remaining notes are on the crystal's structure and ground state.", "The measured crystal that matches it was made under high pressure, and may be only metastable at normal pressure.", "The gap in r²SCAN is typically 20 to 30% too narrow, by our tests."], "values": {"sites": {"Cs": {"Vzz_1e21_V_per_m2": 2.2, "asymmetry": 0.0, "isotope": "133Cs", "quadrupole_coupling_size_MHz": 0.183, "highest_NQR_line_MHz": 0.039}, "Mg": {"Vzz_1e21_V_per_m2": -2.16, "asymmetry": 0.0, "Vzz_axis": "along c (towards a neighbouring H)", "isotope": "25Mg", "quadrupole_coupling_size_MHz": 10.4, "highest_NQR_line_MHz": 3.12}, "H1": {"Vzz_1e21_V_per_m2": 0.3, "asymmetry": 0.0, "isotope": "2H", "quadrupole_coupling_size_MHz": 0.021, "highest_NQR_line_MHz": 0.016}, "H2": {"Vzz_1e21_V_per_m2": 0.29, "asymmetry": 0.0, "isotope": "2H", "quadrupole_coupling_size_MHz": 0.02, "highest_NQR_line_MHz": 0.015}}}, "structure": {"cell": {"a": 4.291, "c": 14.844}, "sites": [["Cs", "4e", 0, 0, 0.3535], ["Mg", "2a", 0, 0, 0], ["H", "4c", 0, 0.5, 0], ["H", "4e", 0, 0, 0.1305]], "relaxed_in": "r²SCAN", "starting_structure": "a measured one, of the deuterated compound, from the Crystallography Open Database"}, "ground_state": {"method": "r²SCAN", "program": "dft", "energy_above_hull_meV_per_atom": 6, "magnetic_order": "none"}, "run_times": {"this_property": ["r²SCAN single point with electric field gradients (7 atoms, 288 k-points): 4 s on 4 vCPUs (AMD EPYC)."]}}